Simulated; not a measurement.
{"formula": "Ba5Ti2As6", "space_group": "Pbam", "property": "Bader charges", "method": {"name": "r²SCAN+rVV10, with Bader's analysis of the density", "program": "our DFT code", "known_error": "In our tests on over 100 crystals, our DFT code's and VASP's mean charges of an element differed by 0.01 e in the median, and by about 0.3 e at most, in perchlorates, where our DFT code's match a calculation with all the electrons."}, "notes": ["Sites are numbered by element in the order of the structure's list, and are given only where an element's atoms differ by 0.05 e or more.", "A Bader charge is not an oxidation state: in a salt it's usually smaller, and in an alloy it also counts how the atoms share the space.", "Our own script averages the atoms' charges, and gives any maximum of the density on a bond between two like atoms of a non-metal or metalloid to those atoms."], "caution": "The crystal's structure or ground state is in some doubt; see the notes after the results.", "values": {"mean_charges_e": {"Ba": 1.33, "Ti": 1.48, "As": -1.6}, "charges_of_unlike_sites_e": {"Ba1": 1.36, "Ba2": 1.29, "Ba3": 1.35, "As1": -1.6, "As2": -1.51, "As3": -1.68}, "mean_basin_volumes_Å3": {"Ba": 28.8, "Ti": 12.8, "As": 40.7}}, "structure": {"cell": {"a": 12.663, "b": 14.976, "c": 4.363}, "sites": [["Ba", "2a", 0, 0, 0], ["Ba", "4g", 0.0764, 0.2462, 0], ["Ba", "4g", 0.1629, 0.4995, 0], ["Ti", "4h", 0.1761, 0.7103, 0.5], ["As", "4g", 0.1746, 0.8026, 0], ["As", "4h", 0.0195, 0.6193, 0.5], ["As", "4h", 0.1731, 0.1006, 0.5]], "relaxed_in": "r²SCAN+rVV10", "starting_structure": "a calculated one from the Alexandria database"}, "ground_state": {"method": "r²SCAN+rVV10", "program": "our DFT code", "energy_above_hull_meV_per_atom": 78, "magnetic_order": "none"}, "notes_on_the_results": {"notes": ["The remaining notes are on the crystal's structure and ground state.", "At its size, the gap in r²SCAN+rVV10 is typically 20 to 40% too narrow, by our tests, and can be under half the real one."]}, "run_times": {"this_property": ["Our DFT code, r²SCAN+rVV10 single point with Bader charges (26 atoms, 60 k-points): 54 s on 16 vCPUs (Intel Xeon)."]}}